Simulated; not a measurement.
{"material": "Sc₅Pb₃ on Cd₂SeTe(110)", "family": "metallic compounds on III–V and II–VI semiconductors", "design": {"semiconductor": "Cd2SeTe", "face": "(110)", "contact": "Sc5Pb3"}, "name": "Sc₅Pb₃ on Cd₂SeTe(110)", "semiconductor": "Cd2SeTe", "semiconductor_face": "(110)", "contact": "Sc5Pb3", "contact_structure": "relaxed from COD 2310215", "contact_space_group": "P6_3/mcm", "spin": "none, so any magnetic order is left out", "terminating_element": null, "segregated_element": null, "method": "Periodic cells of alternating semiconductor and contact, each with two interfaces and its own orientation of the contact, which takes the strain. The learned potential PET-MAD chose each cell's endings and arrangement. Our DFT code then relaxed all but the semiconductor's middle in r²SCAN (with that build's own PAW datasets, at 480 eV). That build's own runs of the bulk crystals set its energies and levels against tables of the crystals' lattices, energies of formation and HSE06 band edges. Those tables and the comparison with measurements were made beforehand, with older builds of our DFT code. A barrier joins r²SCAN's Fermi level to the bulk's HSE06 band edges through the electrostatic potential in that middle, with spin–orbit coupling in the valence edge. It and the interface energy are means of the cell's two interfaces. The interface energy is against the bulk semiconductor and the strained contact, whose strain energy is the learned potential's, at the chemical potentials given, which are in the middle of any range that is left free, and against the pure element for any added atoms. That with no reservoir has each cell at the potentials that favour it least, of those that the two crystals allow with the difference between the two mixed elements held as given. A relaxation has settled once its forces are under 0.12 eV/Å and the next step promises under 0.03 eV, or once they are under 0.35 eV/Å and two steps have gained under 0.03 eV.", "check_against_measurements": {"summary": "This method failed its comparison with measurements on such contacts. Against 47 published barriers of cleanly laid contacts on III–V crystals, nearly all pure metals and two on an antimony-covered face, it was 0.30 eV off (root mean square), and 0.19 eV too low on average. The difference between two contacts on one crystal was 0.22 eV off, which is worse than the 0.17 eV of predicting none, though the difference between two semiconductors under one metal did beat that. These compounds, the ordered alloys and interface energies are unchecked. So these values are this method's, and aren't known to be a real contact's.", "properties": {}}, "notes": ["every interface is clean and at 0 K; the search lets the outer 3 to 4 Å of each crystal mix, which for a reactive metal can take up most or all of the contact, as that may be only 11 Å thick", "the search is short and can miss the lowest arrangement, and the barriers have no image lowering or band bending", "the k-mesh is shifted to leave out the zone's centre, so states at a band's very edge aren't sampled; a negative barrier means that the Fermi level lies in the band, and its size is rough", "VASP supplied the band edges' small steps from the k-mesh to the true extrema, and the spin–orbit shift", "the two mixed elements' chemical potentials differ as the energies of formation of CdSe and CdTe do, or as nearly as the contact allows", "Cd₂SeTe is an ordered crystal, which stands for the alloy with equal parts", "a parent compound's calculated gap is 0.2 to 0.4 eV too narrow, so this crystal's is probably narrower than the real alloy's", "the comparison with measurements above has no II–VI crystal; in a separate one, electron barriers on ZnS, ZnTe and CdTe were nearly 0.4 eV too low"], "caution": "Some of these results are doubtful; see the notes after them.", "electron_barrier_eV": -0.49, "hole_barrier_eV": 1.58, "hse06_band_gap_eV": 1.1, "interface_energy_J_per_m2": null, "interface_energy_with_no_reservoir_J_per_m2": null, "values_are": "means over the cells", "cells_without_a_result": 0, "barrier_standard_error_eV": 0.16, "barrier_standard_error_is": "from the difference between a cell's two interfaces", "chemical_potentials_against_the_elements_eV": {"Cd": -0.55, "Se": -0.95, "Te": -0.55, "Sc": -0.5, "Pb": -0.83}, "cells": [{"contact_face": "(10-10)", "contact_strains_percent": [5.8, 2.2], "area_angstrom2": 56.9, "formula": "Cd20Pb10Sc20Se14Te10", "electron_barrier_eV": -0.49, "hole_barrier_eV": 1.58, "interface_energy_J_per_m2": null, "rough_electron_barriers_at_the_semiconductors_upper_and_lower_faces_from_the_field_in_its_middle_eV": [-0.65, -0.32], "k_mesh": [4, 4, 1], "largest_force_eV_per_angstrom": 0.075, "relaxation_settled": true, "thickest_mixed_layer_angstrom": 0.5, "contact_atoms": 30, "contact_atoms_over_3.6_angstrom_from_the_semiconductors": 19, "structure_from_the_learned_potential": {"lattice_angstrom": [[0.0, 6.324, 0.0], [-9.002, 0.0, 0.0], [0.635, 0.159, 37.558]], "species": ["Sc", "Sc", "Pb", "Pb", "Pb", "Pb", "Sc", "Sc", "Sc", "Sc", "Se", "Se", "Sc", "Se", "Te", "Te", "Cd", "Cd", "Se", "Cd", "Se", "Cd", "Cd", "Te", "Cd", "Te", "Se", "Cd", "Se", "Cd", "Cd", "Te", "Cd", "Te", "Se", "Cd", "Se", "Cd", "Cd", "Te", "Cd", "Te", "Se", "Cd", "Se", "Cd", "Cd", "Cd", "Te", "Te", "Se", "Cd", "Sc", "Cd", "Se", "Se", "Sc", "Sc", "Sc", "Sc", "Pb", "Pb", "Pb", "Pb", "Sc", "Sc", "Sc", "Sc", "Pb", "Pb", "Sc", "Sc", "Sc", "Sc"], "cartesian_positions_angstrom": [[-4.921, 1.358, -16.119], [-4.924, 4.535, -16.101], [-2.195, 6.104, -15.805], [-7.584, 2.928, -15.739], [-3.176, 2.893, -14.105], [-6.676, 6.145, -14.037], [-0.36, 4.554, -13.963], [-0.421, 1.342, -13.808], [-3.809, 6.03, -13.156], [-6.109, 3.117, -12.918], [-1.43, 5.986, -11.923], [-8.593, 2.99, -11.911], [-2.197, 3.462, -11.338], [-4.619, 4.503, -11.07], [-6.661, 1.639, -9.274], [-2.325, 1.679, -9.04], [-4.591, 6.198, -8.823], [-8.931, 0.314, -8.499], [-4.52, 4.694, -6.693], [-6.706, 3.117, -6.861], [0.04, 4.695, -6.744], [-2.256, 3.3, -6.715], [-4.501, 6.213, -4.5], [-6.751, 1.58, -4.5], [-0.0, 6.213, -4.5], [-2.25, 1.58, -4.5], [-4.501, 4.744, -2.25], [-6.751, 3.273, -2.25], [-0.0, 4.744, -2.25], [-2.25, 3.273, -2.25], [-4.501, 6.213, 0.0], [-6.751, 1.58, 0.0], [-0.0, 6.213, 0.0], [-2.25, 1.58, 0.0], [-4.501, 4.744, 2.25], [-6.751, 3.273, 2.25], [-0.0, 4.744, 2.25], [-2.25, 3.273, 2.25], [-4.501, 6.213, 4.5], [-6.751, 1.58, 4.5], [-0.0, 6.213, 4.5], [-2.25, 1.58, 4.5], [-4.52, 4.793, 6.796], [-6.68, 3.232, 6.762], [0.025, 4.656, 6.698], [-2.309, 3.294, 6.699], [-0.088, 0.243, 8.426], [-4.354, 6.303, 8.981], [-2.231, 1.814, 9.071], [-6.792, 1.601, 9.208], [-4.326, 4.722, 11.248], [-7.608, 3.124, 11.691], [-6.402, 6.287, 11.76], [-1.539, 2.849, 11.813], [-4.32, 1.575, 12.008], [-0.383, 6.254, 12.071], [-3.031, 6.096, 13.297], [-5.325, 3.325, 13.567], [-8.689, 4.604, 14.028], [-8.715, 1.51, 14.136], [-6.058, 6.262, 14.699], [-2.404, 3.135, 14.724], [-1.52, 6.234, 16.064], [-6.988, 3.126, 16.139], [-4.24, 4.694, 16.586], [-4.248, 1.53, 16.601], [-7.777, 6.241, 17.293], [-0.722, 3.107, 17.326], [-5.306, 6.268, 19.002], [-3.209, 3.107, 19.018], [-6.552, 3.109, 18.975], [-1.968, 6.258, 18.921], [-7.771, 6.289, 20.668], [-0.738, 3.087, 20.683]]}, "structure_relaxed_in_r2scan": {"lattice_angstrom": [[0.0, 6.324, 0.0], [-9.002, 0.0, 0.0], [0.629, 0.153, 37.566]], "species": ["Sc", "Sc", "Pb", "Pb", "Pb", "Pb", "Sc", "Sc", "Sc", "Sc", "Se", "Se", "Sc", "Se", "Te", "Te", "Cd", "Cd", "Se", "Cd", "Se", "Cd", "Cd", "Te", "Cd", "Te", "Se", "Cd", "Se", "Cd", "Cd", "Te", "Cd", "Te", "Se", "Cd", "Se", "Cd", "Cd", "Te", "Cd", "Te", "Se", "Cd", "Se", "Cd", "Cd", "Cd", "Te", "Te", "Se", "Cd", "Sc", "Cd", "Se", "Se", "Sc", "Sc", "Sc", "Sc", "Pb", "Pb", "Pb", "Pb", "Sc", "Sc", "Sc", "Sc", "Pb", "Pb", "Sc", "Sc", "Sc", "Sc"], "cartesian_positions_angstrom": [[-4.916, 1.364, -16.104], [-4.917, 4.54, -16.069], [-2.19, 6.113, -15.791], [-7.581, 2.924, -15.74], [-3.15, 2.901, -14.124], [-6.682, 6.156, -14.06], [-0.356, 4.55, -13.952], [-0.387, 1.337, -13.78], [-3.799, 6.026, -13.148], [-6.105, 3.141, -12.968], [-1.414, 5.983, -11.916], [-8.579, 3.005, -11.882], [-2.177, 3.484, -11.389], [-4.623, 4.492, -11.043], [-6.679, 1.621, -9.244], [-2.349, 1.668, -9.028], [-4.599, 6.163, -8.866], [-8.968, 0.298, -8.534], [-4.526, 4.694, -6.664], [-6.711, 3.13, -6.891], [0.03, 4.699, -6.723], [-2.268, 3.299, -6.751], [-4.501, 6.213, -4.5], [-6.751, 1.58, -4.5], [0.0, 6.213, -4.5], [-2.25, 1.58, -4.5], [-4.501, 4.744, -2.25], [-6.751, 3.273, -2.25], [0.0, 4.744, -2.25], [-2.25, 3.273, -2.25], [-4.501, 6.213, 0.0], [-6.751, 1.58, 0.0], [0.0, 6.213, 0.0], [-2.25, 1.58, 0.0], [-4.501, 4.744, 2.25], [-6.751, 3.273, 2.25], [0.0, 4.744, 2.25], [-2.25, 3.273, 2.25], [-4.501, 6.213, 4.5], [-6.751, 1.58, 4.5], [0.0, 6.213, 4.5], [-2.25, 1.58, 4.5], [-4.533, 4.807, 6.768], [-6.675, 3.235, 6.799], [0.017, 4.649, 6.659], [-2.335, 3.297, 6.729], [-0.079, 0.261, 8.385], [-4.374, 6.291, 9.038], [-2.238, 1.782, 9.041], [-6.798, 1.61, 9.19], [-4.38, 4.695, 11.232], [-7.606, 3.1, 11.763], [-6.406, 6.359, 11.841], [-1.465, 2.966, 11.824], [-4.246, 1.564, 11.924], [-0.428, 6.266, 12.078], [-3.04, 6.098, 13.303], [-5.275, 3.255, 13.532], [-8.692, 4.625, 14.066], [-8.732, 1.493, 14.146], [-6.027, 6.234, 14.714], [-2.436, 3.116, 14.74], [-1.516, 6.222, 16.073], [-6.967, 3.096, 16.125], [-4.249, 4.682, 16.616], [-4.234, 1.521, 16.623], [-7.768, 6.232, 17.296], [-0.735, 3.123, 17.33], [-5.269, 6.256, 19.025], [-3.246, 3.111, 19.047], [-6.528, 3.089, 18.98], [-1.985, 6.269, 18.932], [-7.746, 6.288, 20.708], [-0.756, 3.086, 20.714]]}}], "notes_on_the_results": {"why_null": "Values of interface_energy_J_per_m2 and interface_energy_with_no_reservoir_J_per_m2 that aren't known to be sound are left out.", "notes": ["in cell 1 the two interfaces together are rich in the semiconductor's anions, as the search could choose among a face's endings and add atoms; a real contact with fewer to draw on could have another barrier", "at electron barriers under 0.14 eV the Fermi level is inside r²SCAN's own conduction band, whose electrons may hold the barrier up", "the barrier is that of the arrangements found, and another search could give a different one", "the search could add or remove atoms at the chemical potentials given, as if from a reservoir"]}, "run_times": ["structure search with the learned potential PET-MAD (74 atoms): 546 s on 16 vCPUs (AMD EPYC).", "r²SCAN relaxation of a contact's cell in our DFT code (74 atoms): 145 s on 16 vCPUs (Intel Xeon).", "r²SCAN single point of a contact's cell in our DFT code (74 atoms): 192 s on 16 vCPUs (Intel Xeon).", "r²SCAN single point of the bulk semiconductor in our DFT code (4 atoms): 23 s on 16 vCPUs (Intel Xeon).", "r²SCAN single points of the bulk references in our DFT code, 4 runs (1 to 16 atoms): 4 to 10 s each on 8 vCPUs (AMD EPYC, Intel Xeon).", "r²SCAN single points of the bulk references in our DFT code, 3 runs (2 to 3 atoms): 3 to 6 s each on 16 vCPUs (AMD EPYC)."]}